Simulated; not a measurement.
{"formula": "C14H34B18CoOS4", "space_group": "P1", "property": "electric field gradients and quadrupole couplings", "method": {"name": "r²SCAN+rVV10", "program": "dft", "known_error": "In our tests on 74 crystals, none a known magnet or with a U, 83 quadrupole couplings lay typically 10% from the measured ones, but small ones can be far off, and in four salts with nearly degenerate d orbitals Fe's Mössbauer splittings were mostly 1.6 to 3 times too large."}, "notes": ["The gradients are for atoms at rest. Vzz is the tensor's principal value of largest size. A coupling is the size of eQVzz/h, for the isotope's tabulated quadrupole moment Q (Stone, IAEA, INDC(NDS)-0833, 2021). A site's number counts its element's sites in the structure's order.", "The gradients are those of the magnetic state, whose order, uneven filling of the orbitals or slight distortion can give a site a gradient or an asymmetry that the structure's symmetry forbids. Where it makes a site's atoms differ, the largest is given. An NQR line leaves out the hyperfine field of that order, which would split it.", "Our tests had no ²H. Where water or a CH₃, NH₃ or NH₄ group turns, a measured coupling is an average, and can be far smaller.", "The remaining notes are on the crystal's structure and ground state.", "r²SCAN+rVV10 can choose the wrong magnetic order, or give one to a crystal that really has none."], "caution": "Some of these results are doubtful; see the notes after them.", "structure": {"cell": {"a": 6.908, "b": 9.574, "c": 10.955, "alpha": 73.13, "beta": 84.73, "gamma": 76.43}, "sites": [["Co", "1a", -0.0021, -0.0002, 0.0018], ["H", "1a", 0.0238, 0.2077, 0.2909], ["H", "1a", 0.0646, 0.3073, 0.639], ["H", "1a", 0.1079, 0.6076, 0.6002], ["H", "1a", 0.1464, 0.6942, 0.1027], ["H", "1a", 0.1613, 0.8875, 0.4674], ["H", "1a", 0.1726, 0.1859, 0.0516], ["H", "1a", 0.2357, 0.8285, 0.883], ["H", "1a", 0.2853, 0.9946, 0.6444], ["H", "1a", 0.243, 0.3062, 0.4447], ["H", "1a", 0.2725, 0.1025, 0.847], ["H", "1a", 0.2872, 0.4423, 0.6008], ["H", "1a", 0.3239, 0.6173, 0.5022], ["H", "1a", 0.3778, 0.9238, 0.049], ["H", "1a", 0.4093, 0.7128, 0.2851], ["H", "1a", 0.4261, 0.0308, 0.2408], ["H", "1a", 0.3987, 0.1462, 0.4128], ["H", "1a", 0.4887, 0.2416, 0.5031], ["H", "1a", 0.5141, 0.7645, 0.4895], ["H", "1a", 0.5583, 0.1117, 0.0524], ["H", "1a", 0.6212, 0.8482, 0.5824], ["H", "1a", 0.5762, 0.9821, 0.7461], ["H", "1a", 0.6192, 0.3033, 0.7019], ["H", "1a", 0.677, 0.3899, 0.4876], ["H", "1a", 0.7069, 0.8625, 0.1626], ["H", "1a", 0.7263, 0.5593, 0.384], ["H", "1a", 0.7572, 0.6836, 0.5485], ["H", "1a", 0.7348, 0.9912, 0.3753], ["H", "1a", 0.7516, 0.2036, 0.1143], ["H", "1a", 0.8399, 0.7772, 0.96], ["H", "1a", 0.8542, 0.1128, 0.5342], ["H", "1a", 0.8922, 0.3875, 0.3877], ["H", "1a", 0.9118, 0.3082, 0.8908], ["H", "1a", 0.9803, 0.6775, 0.3715], ["H", "1a", 0.9962, 0.7924, 0.7089], ["B", "1a", 0.0141, 0.7909, 0.3018], ["B", "1a", 0.0023, 0.2024, 0.701], ["B", "1a", 0.0379, 0.0953, 0.262], ["B", "1a", 0.1001, 0.8008, 0.1426], ["B", "1a", 0.1211, 0.911, 0.359], ["B", "1a", 0.1319, 0.0219, 0.6994], ["B", "1a", 0.2617, 0.807, 0.2584], ["B", "1a", 0.2763, 0.9931, 0.2357], ["B", "1a", 0.7257, 0.011, 0.7684], ["B", "1a", 0.7283, 0.0823, 0.903], ["B", "1a", 0.7512, 0.1984, 0.7421], ["B", "1a", 0.8556, 0.9007, 0.1723], ["B", "1a", 0.8729, 0.9712, 0.3043], ["B", "1a", 0.8701, 0.8955, 0.901], ["B", "1a", 0.8743, 0.0912, 0.1472], ["B", "1a", 0.8853, 0.0885, 0.6441], ["B", "1a", 0.9109, 0.1992, 0.8594], ["B", "1a", 0.9623, 0.9037, 0.7419], ["C", "1a", 0.1046, 0.9165, 0.8533], ["C", "1a", 0.1192, 0.0908, 0.1128], ["C", "1a", 0.1275, 0.0867, 0.8305], ["C", "1a", 0.2454, 0.9274, 0.1105], ["C", "1a", 0.2676, 0.5606, 0.5948], ["C", "1a", 0.374, 0.5773, 0.7], ["C", "1a", 0.3968, 0.2568, 0.4227], ["C", "1a", 0.4734, 0.3514, 0.3031], ["C", "1a", 0.4826, 0.5272, 0.9303], ["C", "1a", 0.5046, 0.4785, 0.0617], ["C", "1a", 0.5224, 0.6514, 0.6894], ["C", "1a", 0.6078, 0.7414, 0.5709], ["C", "1a", 0.6211, 0.4264, 0.2906], ["C", "1a", 0.7348, 0.4412, 0.3936], ["O", "1a", 0.5417, 0.1159, 0.965], ["S", "1a", 0.3079, 0.4844, 0.8536], ["S", "1a", 0.3598, 0.3687, 0.1626], ["S", "1a", 0.6277, 0.6387, 0.8311], ["S", "1a", 0.68, 0.523, 0.1365]], "relaxed_in": "r²SCAN+rVV10", "starting_structure": "a measured one from the Crystallography Open Database"}, "values": {"sites": {"Co": {"Vzz_1e21_V_per_m2": 15.1, "asymmetry": 0.06, "isotope": "59Co", "quadrupole_coupling_size_MHz": 154, "highest_NQR_line_MHz": 32.9}, "H1": {"Vzz_1e21_V_per_m2": 2.07, "asymmetry": 0.02, "isotope": "2H", "quadrupole_coupling_size_MHz": 0.143, "highest_NQR_line_MHz": 0.108}, "H2": {"Vzz_1e21_V_per_m2": 2.07, "asymmetry": 0.03, "isotope": "2H", "quadrupole_coupling_size_MHz": 0.143, "highest_NQR_line_MHz": 0.108}, "H3": {"Vzz_1e21_V_per_m2": 2.79, "asymmetry": 0.04, "isotope": "2H", "quadrupole_coupling_size_MHz": 0.193, "highest_NQR_line_MHz": 0.147}, "H4": {"Vzz_1e21_V_per_m2": 2.03, "asymmetry": 0.03, "isotope": "2H", "quadrupole_coupling_size_MHz": 0.14, "highest_NQR_line_MHz": 0.106}, "H5": {"Vzz_1e21_V_per_m2": 2.02, "asymmetry": 0.01, "isotope": "2H", "quadrupole_coupling_size_MHz": 0.14, "highest_NQR_line_MHz": 0.105}, "H6": {"Vzz_1e21_V_per_m2": 2.85, "asymmetry": 0.03, "isotope": "2H", "quadrupole_coupling_size_MHz": 0.197, "highest_NQR_line_MHz": 0.149}, "H7": {"Vzz_1e21_V_per_m2": 2.87, "asymmetry": 0.04, "isotope": "2H", "quadrupole_coupling_size_MHz": 0.199, "highest_NQR_line_MHz": 0.151}, "H8": {"Vzz_1e21_V_per_m2": 2.07, "asymmetry": 0.02, "isotope": "2H", "quadrupole_coupling_size_MHz": 0.143, "highest_NQR_line_MHz": 0.108}, "H9": {"Vzz_1e21_V_per_m2": 2.78, "asymmetry": 0.03, "isotope": "2H", "quadrupole_coupling_size_MHz": 0.192, "highest_NQR_line_MHz": 0.146}, "H10": {"Vzz_1e21_V_per_m2": 2.69, "asymmetry": 0.04, "isotope": "2H", "quadrupole_coupling_size_MHz": 0.186, "highest_NQR_line_MHz": 0.141}, "H11": {"Vzz_1e21_V_per_m2": 2.77, "asymmetry": 0.04, "isotope": "2H", "quadrupole_coupling_size_MHz": 0.191, "highest_NQR_line_MHz": 0.145}, "H12": {"Vzz_1e21_V_per_m2": 2.82, "asymmetry": 0.04, "isotope": "2H", "quadrupole_coupling_size_MHz": 0.195, "highest_NQR_line_MHz": 0.148}, "H13": {"Vzz_1e21_V_per_m2": 2.75, "asymmetry": 0.02, "isotope": "2H", "quadrupole_coupling_size_MHz": 0.19, "highest_NQR_line_MHz": 0.143}, "H14": {"Vzz_1e21_V_per_m2": 2.07, "asymmetry": 0.04, "isotope": "2H", "quadrupole_coupling_size_MHz": 0.143, "highest_NQR_line_MHz": 0.108}, "H15": {"Vzz_1e21_V_per_m2": 2.02, "asymmetry": 0.04, "isotope": "2H", "quadrupole_coupling_size_MHz": 0.14, "highest_NQR_line_MHz": 0.106}, "H16": {"Vzz_1e21_V_per_m2": 2.75, "asymmetry": 0.04, "isotope": "2H", "quadrupole_coupling_size_MHz": 0.19, "highest_NQR_line_MHz": 0.144}, "H17": {"Vzz_1e21_V_per_m2": 2.78, "asymmetry": 0.04, "isotope": "2H", "quadrupole_coupling_size_MHz": 0.192, "highest_NQR_line_MHz": 0.146}, "H18": {"Vzz_1e21_V_per_m2": 2.8, "asymmetry": 0.04, "isotope": "2H", "quadrupole_coupling_size_MHz": 0.193, "highest_NQR_line_MHz": 0.147}, "H19": {"Vzz_1e21_V_per_m2": 4.35, "asymmetry": 0.09, "isotope": "2H", "quadrupole_coupling_size_MHz": 0.301, "highest_NQR_line_MHz": 0.232}, "H20": {"Vzz_1e21_V_per_m2": 2.73, "asymmetry": 0.04, "isotope": "2H", "quadrupole_coupling_size_MHz": 0.189, "highest_NQR_line_MHz": 0.144}, "H21": {"Vzz_1e21_V_per_m2": 2.01, "asymmetry": 0.02, "isotope": "2H", "quadrupole_coupling_size_MHz": 0.139, "highest_NQR_line_MHz": 0.105}, "H22": {"Vzz_1e21_V_per_m2": 2.04, "asymmetry": 0.01, "isotope": "2H", "quadrupole_coupling_size_MHz": 0.141, "highest_NQR_line_MHz": 0.106}, "H23": {"Vzz_1e21_V_per_m2": 2.8, "asymmetry": 0.05, "isotope": "2H", "quadrupole_coupling_size_MHz": 0.193, "highest_NQR_line_MHz": 0.147}, "H24": {"Vzz_1e21_V_per_m2": 2.01, "asymmetry": 0.02, "isotope": "2H", "quadrupole_coupling_size_MHz": 0.139, "highest_NQR_line_MHz": 0.105}, "H25": {"Vzz_1e21_V_per_m2": 2.74, "asymmetry": 0.05, "isotope": "2H", "quadrupole_coupling_size_MHz": 0.189, "highest_NQR_line_MHz": 0.144}, "H26": {"Vzz_1e21_V_per_m2": 2.77, "asymmetry": 0.03, "isotope": "2H", "quadrupole_coupling_size_MHz": 0.192, "highest_NQR_line_MHz": 0.145}, "H27": {"Vzz_1e21_V_per_m2": 2.05, "asymmetry": 0.01, "isotope": "2H", "quadrupole_coupling_size_MHz": 0.141, "highest_NQR_line_MHz": 0.106}, "H28": {"Vzz_1e21_V_per_m2": 2.05, "asymmetry": 0.05, "isotope": "2H", "quadrupole_coupling_size_MHz": 0.141, "highest_NQR_line_MHz": 0.108}, "H29": {"Vzz_1e21_V_per_m2": 2.07, "asymmetry": 0.02, "isotope": "2H", "quadrupole_coupling_size_MHz": 0.143, "highest_NQR_line_MHz": 0.108}, "H30": {"Vzz_1e21_V_per_m2": 2.02, "asymmetry": 0.0, "isotope": "2H", "quadrupole_coupling_size_MHz": 0.139, "highest_NQR_line_MHz": 0.105}, "H31": {"Vzz_1e21_V_per_m2": 2.79, "asymmetry": 0.04, "isotope": "2H", "quadrupole_coupling_size_MHz": 0.193, "highest_NQR_line_MHz": 0.147}, "H32": {"Vzz_1e21_V_per_m2": 2.0, "asymmetry": 0.02, "isotope": "2H", "quadrupole_coupling_size_MHz": 0.138, "highest_NQR_line_MHz": 0.104}, "H33": {"Vzz_1e21_V_per_m2": 2.04, "asymmetry": 0.0, "isotope": "2H", "quadrupole_coupling_size_MHz": 0.141, "highest_NQR_line_MHz": 0.106}, "H34": {"Vzz_1e21_V_per_m2": 2.06, "asymmetry": 0.03, "isotope": "2H", "quadrupole_coupling_size_MHz": 0.143, "highest_NQR_line_MHz": 0.108}, "B1": {"Vzz_1e21_V_per_m2": -0.93, "asymmetry": 0.17, "Vzz_axis": "towards a neighbouring H", "isotope": "11B", "quadrupole_coupling_size_MHz": 0.909, "highest_NQR_line_MHz": 0.457}, "B2": {"Vzz_1e21_V_per_m2": -1.24, "asymmetry": 0.66, "Vzz_axis": "at 14° to the line to its nearest atom, an H", "isotope": "11B", "quadrupole_coupling_size_MHz": 1.22, "highest_NQR_line_MHz": 0.65}, "B3": {"Vzz_1e21_V_per_m2": -1.25, "asymmetry": 0.67, "Vzz_axis": "along b", "isotope": "11B", "quadrupole_coupling_size_MHz": 1.23, "highest_NQR_line_MHz": 0.66}, "B4": {"Vzz_1e21_V_per_m2": -1.4, "asymmetry": 0.41, "Vzz_axis": "towards a neighbouring H", "isotope": "11B", "quadrupole_coupling_size_MHz": 1.37, "highest_NQR_line_MHz": 0.704}, "B5": {"Vzz_1e21_V_per_m2": -1.17, "asymmetry": 0.07, "Vzz_axis": "towards a neighbouring H", "isotope": "11B", "quadrupole_coupling_size_MHz": 1.15, "highest_NQR_line_MHz": 0.576}, "B6": {"Vzz_1e21_V_per_m2": -1.64, "asymmetry": 0.62, "Vzz_axis": "at 16° to the line to its nearest atom, an H", "isotope": "11B", "quadrupole_coupling_size_MHz": 1.61, "highest_NQR_line_MHz": 0.855}, "B7": {"Vzz_1e21_V_per_m2": -1.27, "asymmetry": 0.67, "Vzz_axis": "at 13° to the line to its nearest atom, an H", "isotope": "11B", "quadrupole_coupling_size_MHz": 1.25, "highest_NQR_line_MHz": 0.669}, "B8": {"Vzz_1e21_V_per_m2": -1.62, "asymmetry": 0.58, "Vzz_axis": "at 16° to the line to its nearest atom, an H", "isotope": "11B", "quadrupole_coupling_size_MHz": 1.59, "highest_NQR_line_MHz": 0.836}, "B9": {"Vzz_1e21_V_per_m2": -0.88, "asymmetry": 0.18, "Vzz_axis": "towards a neighbouring H", "isotope": "11B", "quadrupole_coupling_size_MHz": 0.863, "highest_NQR_line_MHz": 0.434}, "B10": {"Vzz_1e21_V_per_m2": -0.39, "asymmetry": 0.44, "Vzz_axis": "towards a neighbouring O", "isotope": "11B", "quadrupole_coupling_size_MHz": 0.379, "highest_NQR_line_MHz": 0.195}, "B11": {"Vzz_1e21_V_per_m2": -0.87, "asymmetry": 0.24, "Vzz_axis": "towards a neighbouring H", "isotope": "11B", "quadrupole_coupling_size_MHz": 0.852, "highest_NQR_line_MHz": 0.43}, "B12": {"Vzz_1e21_V_per_m2": -1.26, "asymmetry": 0.09, "Vzz_axis": "towards a neighbouring H", "isotope": "11B", "quadrupole_coupling_size_MHz": 1.24, "highest_NQR_line_MHz": 0.621}, "B13": {"Vzz_1e21_V_per_m2": -1.04, "asymmetry": 0.09, "Vzz_axis": "towards a neighbouring H", "isotope": "11B", "quadrupole_coupling_size_MHz": 1.02, "highest_NQR_line_MHz": 0.511}, "B14": {"Vzz_1e21_V_per_m2": -1.47, "asymmetry": 0.44, "Vzz_axis": "towards a neighbouring H", "isotope": "11B", "quadrupole_coupling_size_MHz": 1.44, "highest_NQR_line_MHz": 0.744}, "B15": {"Vzz_1e21_V_per_m2": -1.39, "asymmetry": 0.49, "Vzz_axis": "towards a neighbouring H", "isotope": "11B", "quadrupole_coupling_size_MHz": 1.36, "highest_NQR_line_MHz": 0.707}, "B16": {"Vzz_1e21_V_per_m2": -1.18, "asymmetry": 0.04, "Vzz_axis": "towards a neighbouring H", "isotope": "11B", "quadrupole_coupling_size_MHz": 1.15, "highest_NQR_line_MHz": 0.577}, "B17": {"Vzz_1e21_V_per_m2": -1.33, "asymmetry": 0.4, "Vzz_axis": "at 13° to the line to its nearest atom, an H", "isotope": "11B", "quadrupole_coupling_size_MHz": 1.3, "highest_NQR_line_MHz": 0.668}, "B18": {"Vzz_1e21_V_per_m2": -1.27, "asymmetry": 0.6, "Vzz_axis": "at 13° to the line to its nearest atom, an H", "isotope": "11B", "quadrupole_coupling_size_MHz": 1.25, "highest_NQR_line_MHz": 0.66}, "C1": {"Vzz_1e21_V_per_m2": -1.74, "asymmetry": 0.92}, "C2": {"Vzz_1e21_V_per_m2": -1.81, "asymmetry": 0.93}, "C3": {"Vzz_1e21_V_per_m2": -2.03, "asymmetry": 0.84}, "C4": {"Vzz_1e21_V_per_m2": -2.06, "asymmetry": 0.84}, "C5": {"Vzz_1e21_V_per_m2": 1.42, "asymmetry": 0.3}, "C6": {"Vzz_1e21_V_per_m2": -2.2, "asymmetry": 0.34}, "C7": {"Vzz_1e21_V_per_m2": 1.49, "asymmetry": 0.23}, "C8": {"Vzz_1e21_V_per_m2": -2.22, "asymmetry": 0.36}, "C9": {"Vzz_1e21_V_per_m2": 1.43, "asymmetry": 0.41}, "C10": {"Vzz_1e21_V_per_m2": 1.42, "asymmetry": 0.4}, "C11": {"Vzz_1e21_V_per_m2": -2.19, "asymmetry": 0.25}, "C12": {"Vzz_1e21_V_per_m2": 1.51, "asymmetry": 0.23}, "C13": {"Vzz_1e21_V_per_m2": -2.16, "asymmetry": 0.29}, "C14": {"Vzz_1e21_V_per_m2": 1.47, "asymmetry": 0.29}, "O": {"Vzz_1e21_V_per_m2": 13.0, "asymmetry": 0.79, "isotope": "17O", "quadrupole_coupling_size_MHz": 8.04, "highest_NQR_line_MHz": 2.2}, "S1": {"Vzz_1e21_V_per_m2": 18.0, "asymmetry": 0.69, "isotope": "33S", "quadrupole_coupling_size_MHz": 30.2, "highest_NQR_line_MHz": 16.3}, "S2": {"Vzz_1e21_V_per_m2": 18.1, "asymmetry": 0.71, "isotope": "33S", "quadrupole_coupling_size_MHz": 30.4, "highest_NQR_line_MHz": 16.5}, "S3": {"Vzz_1e21_V_per_m2": 18.0, "asymmetry": 0.65, "isotope": "33S", "quadrupole_coupling_size_MHz": 30.2, "highest_NQR_line_MHz": 16.1}, "S4": {"Vzz_1e21_V_per_m2": 18.0, "asymmetry": 0.69, "isotope": "33S", "quadrupole_coupling_size_MHz": 30.2, "highest_NQR_line_MHz": 16.3}}}, "ground_state": {"method": "r²SCAN+rVV10", "program": "dft", "energy_above_hull_meV_per_atom": 202, "magnetic_order": "ferromagnetic", "kind_of_order_is_decided_in_this_method": false}, "notes_on_the_results": {"notes": ["By Löwdin's projections, B14's p orbital along the axis of Vzz holds 0.98 electrons, and the two across it 0.72 each on average; B6's p orbital along the axis of Vzz holds 0.98 electrons, and the two across it 0.65 each on average; B8's p orbital along the axis of Vzz holds 0.98 electrons, and the two across it 0.65 each on average. These counts move charge from anions to cations, so they compare only between sites with like neighbours, and to about 0.03 electron. In our tests such counts followed large changes of a gradient, but not always those of about 10%.", "Where the asymmetry is near 1, Vzz's sign and axis say little.", "The remaining notes are on the crystal's structure and ground state.", "Its volume ends 6% smaller than in the measured structure from which it began. The calculation leaves out thermal and zero-point expansion.", "In r²SCAN+rVV10, a gap as narrow as this crystal's is often half the real one, or less."]}, "run_times": {"this_property": ["r²SCAN+rVV10 single point with electric field gradients (72 atoms, 72 k-points, spin-polarised): 2.7 min on 16 vCPUs (AMD EPYC).", "r²SCAN+rVV10 single point (72 atoms, 72 k-points, spin-polarised): 4.9 min on 16 vCPUs (Intel Xeon).", "Together these used 2.0 vCPU-hours."]}}